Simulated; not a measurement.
{"formula": "Ba6Zn2Ga", "space_group": "Immm", "property": "Bader charges", "method": {"name": "r²SCAN, with Bader's analysis of the density", "program": "our DFT code", "known_error": "In our tests on over 100 crystals, our DFT code's and VASP's mean charges of an element differed by 0.01 e in the median, and by about 0.3 e at most, in perchlorates, where our DFT code's match a calculation with all the electrons."}, "notes": ["Sites are numbered by element in the order of the structure's list, and are given only where an element's atoms differ by 0.05 e or more.", "A Bader charge is not an oxidation state: in a salt it's usually smaller, and in an alloy it also counts how the atoms share the space.", "Our own script averages the atoms' charges, and gives any maximum of the density on a bond between two like atoms of a non-metal or metalloid to those atoms.", "Electrons between the atoms, as in an electride, count as an atom's unless the density has a maximum there.", "The remaining notes are on the crystal's structure and ground state.", "r²SCAN can give a metal moments that are too large, or that the real one lacks, and can choose the wrong order."], "structure": {"cell": {"a": 11.222, "b": 11.733, "c": 11.882}, "sites": [["Ba", "8l", 0, 0.2543, 0.3241], ["Ba", "8m", 0.261, 0, 0.3319], ["Ba", "8n", 0.1875, 0.1636, 0], ["Zn", "4g", 0, 0.3954, 0], ["Zn", "4i", 0, 0, 0.1713], ["Ga", "2b", 0, 0.5, 0.5], ["Ga", "2c", 0.5, 0.5, 0]], "relaxed_in": "r²SCAN", "starting_structure": "a calculated one from the Alexandria database"}, "values": {"mean_charges_e": {"Ba": 0.83, "Zn": -1.29, "Ga": -2.0}, "charges_of_unlike_sites_e": {"Ba1": 0.8, "Ba2": 0.86, "Ba3": 0.82, "Zn1": -1.22, "Zn2": -1.36}, "mean_basin_volumes_Å3": {"Ba": 40.0, "Zn": 41.5, "Ga": 59.0}, "electrons_outside_the_atoms_per_formula_unit": 0.36}, "ground_state": {"method": "r²SCAN", "program": "our DFT code", "energy_above_hull_meV_per_atom": 50, "magnetic_order": "ferromagnetic"}, "notes_on_the_results": {"notes": ["The density has maxima away from the nuclei, whose 0.36 electrons per formula unit belong to no atom.", "The basins leave out 2% of the cell, where the density is under 0.001 electrons per bohr³ or belongs to no atom.", "The remaining notes are on the crystal's structure and ground state.", "The crystal lies 50 meV per atom above another structure of this formula, one from Alexandria in space group Fmmm."]}, "run_times": {"this_property": ["Our DFT code, r²SCAN single point with Bader charges, 2 runs (18 atoms, 108 k-points, spin-polarised): 5.3 to 15 min each on 16 vCPUs (Intel Xeon)."]}}